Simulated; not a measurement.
{"material": "amorphous SiO₂/largely crystalline HfO₂ with an oxide layer of 75% Lu and 25% Ca", "family": "dipole layers between amorphous silica and largely crystalline hafnia", "design": {"dopant": "Ca", "codopant": "Lu", "share": 75}, "added_cations_1e14_per_cm2": {"Ca": 1.81, "Lu": 5.44}, "method": "Learned potentials made this structure. NEP89 quenched the two films, and PET-MAD relaxed them, and then, with every mass set to 25 u, melted the middle of the stack at 5000 K, held it at 3200 K for 4.5 ps, cooled it to 1400 K in 9 ps and then to 100 K, and relaxed it. r²SCAN at 500 eV (PAW, Γ point, dipole correction) then relaxed it for up to 12 steps, towards 0.12 eV/Å. Atoms tagged 0 stayed where the potentials put them, and those tagged 2 moved as one body. The undoped stacks' and crystalline oxides' values were calculated beforehand in the DFT code, with the same PAW files. A threshold shift is the vacuum step of a blank, which is the same stack with a layer of HfO₂, less this stack's.", "check_against_measurements": "This method missed its check: for six elements, differences between mean shifts were 0.32 V off, where 0.25 was allowed and predicting no change gives 0.44. That supports a large change's direction, and not its size. The other quantities are unchecked. No measured shift was compared for Ca. No measured shift was compared for Lu.", "limits": "There is no silicon channel, gate metal or fixed charge, and the layer was put at the interface by hand. The potentials have no explicit long-range electrostatics. PET-MAD's energies favour large dipoles more than r²SCAN's do, so it probably exaggerates differences between layers. The slab's free faces can set its gap. The melt's height is fixed by an assumed volume for each oxide, which the added thickness mostly repeats.", "note": "This is one small glass. Its step scatters from glass to glass by 0.6 to 1.2 V, depending on the layer, so only the mean of many is a prediction. A state's shares are as the DFT code divides it among the atoms, and another division would give other shares.", "zero_of_the_shifts": "The blank only adds HfO₂ to HfO₂, which should shift nothing, yet its vacuum step lies 0.26 ± 0.05 V from that of the stack with no layer, for an unknown cause. So the zero of these shifts is unsure by about that much, and those from the blank were mostly more negative than the measured ones.", "threshold_shift_of_all_cells_V": {"mean": -0.442, "standard_error": 0.078, "cells": 128, "mean_from_the_stack_with_no_layer": -0.178}, "r2SCAN": {"vacuum_step_hafnia_less_silica_eV": -0.018, "slab_gap_eV": 3.66, "highest_filled_state_shares": {"Si": 0.01, "O": 0.94, "Hf": 0.04, "Lu": 0.01, "Ca": 0.01}, "lowest_empty_state_shares": {"Si": 0.35, "O": 0.62, "Hf": 0.0, "Lu": 0.02, "Ca": 0.0}, "threshold_shift_V": -1.375, "largest_force_left_eV_per_angstrom": 0.104, "dopants": {"Ca": {"effective_coordination_number": 4.42, "oxygen_bond_angstrom": 2.288, "share_of_its_oxygens_on_Si": 0.4, "share_of_its_oxygens_on_Hf": 0.6}, "Lu": {"effective_coordination_number": 4.96, "oxygen_bond_angstrom": 2.169, "share_of_its_oxygens_on_Si": 0.45, "share_of_its_oxygens_on_Hf": 0.55}}, "Si_O_Si_bridges": 42, "oxygens_on_one_Si": 11, "O_O_bonds": 0}, "structure_from_the_learned_potentials": {"cell_angstrom": [10.5, 10.5, 29.0], "elements": "Si O O O O O O O O O Si Si O Si O O O O O Si O O Si Si Si O O Si O O O O O Si Si Si Si O O O Si O Si O O Si O Si O O O O O O O Si Si O O Si O Si Si O O Si O O O O O Si Hf Hf O Hf Hf O O O Hf O Hf O O O O O O O O O O O Hf Hf O O O O O O O O O O O Hf O O O Hf O Hf Hf O Hf O O Hf O Hf Hf O O Hf O O Hf O O Hf Hf O Hf O O O Hf O Hf O O Hf O O Lu Ca O Lu O O Lu Ca O O O Lu Lu O O O Lu", "tags": "0100100000001111101000011001101000111101010101101010101100100110000111101112121222122222222111221122211212211212121112121222111221112121111212211111111111111111111", "positions_angstrom": [[1.001, 0.464, 6.315], [0.38, 9.797, 10.546], [0.733, 9.462, 5.689], [10.414, 1.648, 5.974], [4.457, 8.966, 14.626], [9.079, 9.995, 8.653], [3.467, 5.588, 7.528], [7.79, 6.24, 5.327], [2.524, 7.428, 5.702], [0.857, 7.606, 7.64], [3.625, 1.691, 6.779], [9.263, 5.832, 5.91], [6.6, 4.048, 15.82], [4.342, 7.597, 13.757], [6.124, 3.688, 11.506], [7.608, 0.89, 12.243], [7.421, 5.975, 12.259], [1.061, 4.887, 7.877], [1.926, 0.634, 13.189], [0.24, 6.236, 8.27], [2.949, 3.075, 7.266], [9.174, 3.035, 8.007], [0.988, 7.881, 6.038], [7.479, 4.634, 11.48], [2.443, 3.817, 11.084], [4.939, 6.402, 5.379], [7.831, 2.153, 5.949], [1.026, 1.828, 12.58], [0.346, 6.478, 9.879], [4.55, 7.909, 7.459], [4.806, 1.642, 10.462], [6.599, 3.22, 8.007], [0.977, 0.293, 7.921], [2.572, 4.368, 8.14], [8.529, 2.06, 11.72], [0.078, 10.156, 9.084], [1.41, 6.736, 11.099], [7.64, 9.082, 10.494], [10.41, 6.859, 5.318], [4.597, 7.992, 12.196], [3.802, 6.824, 6.494], [8.244, 2.211, 10.103], [9.294, 2.764, 6.383], [7.858, 4.735, 9.864], [5.089, 1.95, 6.111], [4.294, 8.056, 10.603], [3.0, 4.119, 9.636], [7.906, 3.385, 8.984], [2.755, 7.438, 10.497], [3.947, 0.714, 8.012], [5.393, 6.657, 14.499], [9.305, 6.053, 7.534], [10.004, 1.365, 12.174], [6.349, 5.993, 7.489], [1.804, 5.206, 11.672], [5.035, 2.563, 11.818], [7.565, 9.588, 8.983], [6.233, 4.165, 5.552], [0.744, 7.439, 12.409], [6.339, 5.727, 5.883], [6.504, 0.295, 8.757], [4.938, 0.453, 9.321], [1.077, 7.168, 14.047], [2.498, 0.951, 5.867], [7.126, 8.416, 7.964], [6.422, 2.822, 6.42], [9.533, 4.225, 5.658], [8.546, 3.6, 12.252], [5.377, 7.194, 9.738], [3.672, 3.559, 12.102], [4.383, 9.593, 10.056], [5.906, 7.376, 8.194], [1.825, 2.844, 19.553], [8.802, 2.916, 19.503], [5.219, 9.417, 17.941], [8.84, 7.104, 23.254], [5.327, 8.083, 19.506], [1.837, 8.358, 21.669], [7.272, 9.912, 16.317], [1.84, 0.384, 21.864], [3.589, 9.77, 22.153], [5.339, 8.358, 21.671], [5.069, 2.942, 16.236], [0.093, 5.954, 23.677], [3.589, 3.148, 23.624], [8.84, 5.632, 21.868], [0.09, 8.394, 23.626], [5.338, 3.108, 21.668], [7.086, 3.146, 23.624], [7.089, 8.397, 23.629], [3.591, 0.707, 23.678], [1.887, 9.515, 18.048], [7.763, 7.01, 16.315], [1.972, 6.734, 17.975], [3.59, 4.519, 22.153], [0.09, 9.769, 22.156], [1.955, 4.155, 18.027], [1.128, 2.974, 13.727], [0.09, 3.146, 23.622], [7.089, 0.707, 23.682], [1.84, 3.109, 21.668], [7.072, 9.514, 19.92], [0.144, 4.247, 20.015], [3.59, 5.957, 23.68], [3.619, 9.506, 19.955], [8.839, 8.359, 21.671], [5.342, 0.383, 21.864], [0.078, 0.262, 18.298], [3.632, 6.964, 19.883], [5.338, 5.633, 21.865], [5.109, 6.76, 17.748], [7.089, 9.769, 22.158], [0.068, 1.763, 19.75], [1.841, 7.104, 23.251], [5.418, 2.845, 19.603], [7.0, 4.242, 19.926], [7.134, 0.24, 18.199], [8.839, 0.382, 21.869], [1.762, 1.489, 17.922], [5.34, 1.854, 23.252], [8.888, 4.307, 17.989], [8.839, 1.855, 23.253], [5.339, 7.104, 23.254], [7.088, 5.958, 23.678], [3.594, 4.258, 20.058], [3.532, 0.28, 18.158], [8.524, 8.968, 13.941], [0.09, 0.707, 23.678], [1.841, 1.856, 23.251], [0.128, 9.521, 20.032], [7.069, 1.712, 19.804], [1.841, 8.13, 19.503], [7.088, 4.52, 22.153], [3.445, 3.772, 15.546], [0.091, 4.52, 22.152], [3.639, 1.707, 19.599], [8.79, 1.386, 18.047], [7.179, 7.015, 19.312], [8.815, 8.123, 19.632], [1.842, 5.634, 21.861], [9.195, 9.113, 15.747], [3.586, 8.398, 23.623], [8.839, 3.108, 21.669], [3.526, 5.541, 18.432], [5.542, 1.549, 17.776], [2.797, 6.982, 13.914], [7.009, 5.38, 17.747], [1.442, 1.824, 15.728], [0.461, 8.243, 15.022], [5.95, 8.195, 16.168], [5.069, 1.762, 13.201], [0.735, 5.676, 14.53], [2.453, 4.632, 13.983], [7.467, 5.689, 14.411], [10.453, 7.012, 19.52], [1.499, 2.527, 11.143], [10.367, 0.202, 16.194], [8.862, 9.686, 12.057], [3.824, 0.354, 14.034], [5.042, 4.071, 17.936], [3.684, 1.011, 16.009], [9.075, 9.213, 17.987], [0.228, 5.392, 18.207]]}, "structure_after_r2SCAN": {"cell_angstrom": [10.5, 10.5, 29.0], "elements": "Si O O O O O O O O O Si Si O Si O O O O O Si O O Si Si Si O O Si O O O O O Si Si Si Si O O O Si O Si O O Si O Si O O O O O O O Si Si O O Si O Si Si O O Si O O O O O Si Hf Hf O Hf Hf O O O Hf O Hf O O O O O O O O O O O Hf Hf O O O O O O O O O O O Hf O O O Hf O Hf Hf O Hf O O Hf O Hf Hf O O Hf O O Hf O O Hf Hf O Hf O O O Hf O Hf O O Hf O O Lu Ca O Lu O O Lu Ca O O O Lu Lu O O O Lu", "tags": "0100100000001111101000011001101000111101010101101010101100100110000111101112121222122222222111221122211212211212121112121222111221112121111212211111111111111111111", "positions_angstrom": [[1.001, 0.464, 6.315], [0.414, 9.717, 10.51], [0.733, 9.462, 5.689], [10.414, 1.648, 5.974], [4.398, 9.114, 14.448], [9.079, 9.995, 8.653], [3.467, 5.588, 7.528], [7.79, 6.24, 5.327], [2.524, 7.428, 5.702], [0.857, 7.606, 7.64], [3.625, 1.691, 6.779], [9.263, 5.832, 5.91], [6.822, 4.482, 15.446], [4.336, 7.7, 13.66], [6.042, 3.883, 11.309], [7.628, 0.813, 12.247], [7.54, 6.074, 12.062], [1.061, 4.887, 7.877], [1.993, 0.848, 12.989], [0.24, 6.236, 8.27], [2.949, 3.075, 7.266], [9.174, 3.035, 8.007], [0.988, 7.881, 6.038], [7.492, 4.68, 11.401], [2.444, 3.878, 11.021], [4.939, 6.402, 5.379], [7.831, 2.153, 5.949], [0.98, 1.954, 12.395], [0.308, 6.491, 9.87], [4.55, 7.909, 7.459], [4.833, 1.64, 10.511], [6.599, 3.22, 8.007], [0.977, 0.293, 7.921], [2.572, 4.368, 8.14], [8.474, 2.023, 11.687], [0.086, 10.121, 9.068], [1.408, 6.794, 11.038], [7.614, 9.05, 10.472], [10.41, 6.859, 5.318], [4.536, 8.039, 12.092], [3.802, 6.824, 6.494], [8.144, 2.18, 10.081], [9.294, 2.764, 6.383], [7.962, 4.748, 9.811], [5.089, 1.95, 6.111], [4.259, 8.076, 10.515], [3.087, 4.177, 9.614], [7.906, 3.385, 8.984], [2.723, 7.475, 10.366], [3.947, 0.714, 8.012], [5.503, 6.876, 14.34], [9.305, 6.053, 7.534], [9.996, 1.383, 12.026], [6.349, 5.993, 7.489], [1.844, 5.28, 11.619], [5.067, 2.709, 11.774], [7.565, 9.588, 8.983], [6.233, 4.165, 5.552], [0.762, 7.494, 12.347], [6.339, 5.727, 5.883], [6.504, 0.295, 8.757], [4.947, 0.478, 9.322], [1.105, 7.348, 14.001], [2.498, 0.951, 5.867], [7.126, 8.416, 7.964], [6.422, 2.822, 6.42], [9.533, 4.225, 5.658], [8.423, 3.558, 12.218], [5.367, 7.188, 9.722], [3.619, 3.534, 12.064], [4.367, 9.615, 10.005], [5.906, 7.376, 8.194], [1.886, 3.164, 19.096], [8.896, 3.238, 19.065], [5.321, 9.754, 17.557], [8.91, 7.398, 22.801], [5.371, 8.384, 19.118], [1.906, 8.653, 21.216], [7.325, 10.242, 15.861], [1.909, 0.678, 21.411], [3.659, 10.065, 21.7], [5.409, 8.653, 21.218], [5.368, 3.273, 15.726], [0.162, 6.249, 23.224], [3.659, 3.442, 23.172], [8.909, 5.926, 21.415], [0.159, 8.688, 23.173], [5.407, 3.402, 21.215], [7.155, 3.441, 23.171], [7.158, 8.691, 23.176], [3.66, 1.002, 23.225], [1.929, 9.801, 17.621], [7.98, 7.436, 16.193], [2.097, 7.042, 17.482], [3.659, 4.814, 21.7], [0.159, 10.063, 21.703], [2.06, 4.447, 17.54], [0.994, 3.127, 13.515], [0.16, 3.44, 23.169], [7.158, 1.001, 23.23], [1.909, 3.403, 21.215], [7.124, 9.808, 19.522], [0.237, 4.56, 19.521], [3.66, 6.251, 23.227], [3.67, 9.782, 19.513], [8.908, 8.653, 21.218], [5.411, 0.677, 21.411], [0.11, 0.562, 17.956], [3.677, 7.238, 19.45], [5.408, 5.928, 21.412], [5.214, 7.08, 17.366], [7.158, 10.064, 21.705], [0.134, 2.058, 19.377], [1.91, 7.398, 22.798], [5.48, 3.138, 19.133], [7.085, 4.537, 19.469], [7.224, 0.557, 17.82], [8.908, 0.677, 21.416], [1.776, 1.772, 17.523], [5.41, 2.149, 22.799], [8.971, 4.608, 17.546], [8.909, 2.149, 22.8], [5.408, 7.399, 22.801], [7.157, 6.252, 23.225], [3.669, 4.542, 19.595], [3.568, 0.544, 17.725], [8.45, 8.687, 13.761], [0.16, 1.001, 23.226], [1.91, 2.15, 22.798], [0.19, 9.777, 19.6], [7.12, 2.001, 19.371], [1.895, 8.396, 19.044], [7.158, 4.814, 21.7], [3.661, 3.995, 15.155], [0.16, 4.814, 21.699], [3.728, 2.009, 19.108], [8.87, 1.731, 17.636], [7.199, 7.286, 19.021], [8.845, 8.366, 19.224], [1.912, 5.928, 21.408], [9.138, 9.261, 15.551], [3.655, 8.692, 23.17], [8.908, 3.403, 21.216], [3.624, 5.827, 17.986], [5.696, 1.897, 17.251], [2.804, 7.057, 13.854], [7.097, 5.668, 17.458], [1.438, 1.766, 15.343], [0.521, 8.542, 14.818], [6.026, 8.502, 15.87], [5.286, 2.062, 13.23], [0.675, 5.914, 14.615], [2.312, 4.759, 13.9], [7.76, 6.233, 14.178], [10.494, 7.313, 18.927], [1.416, 2.655, 10.956], [10.335, 0.379, 15.868], [8.883, 9.612, 11.992], [3.941, 0.513, 13.758], [5.166, 4.39, 17.474], [3.652, 1.104, 15.666], [9.003, 9.605, 17.673], [0.323, 5.684, 17.612]]}, "run_times": ["melt and quench of 2 cells with the learned potential PET-MAD, 64 runs (163 atoms): 2,431 to 6,362 s each on 4 vCPUs (AMD EPYC, Intel Xeon).", "r²SCAN relaxation, 128 runs (163 atoms): 152 to 1,458 s each on 16 vCPUs (AMD EPYC, Intel Xeon).", "HSE06 single point, 4 runs (163 atoms): 861 to 1,273 s each on 16 vCPUs (AMD EPYC, Intel Xeon)."]}